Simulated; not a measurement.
{"formula": "Al2O3", "space_group": "Pbcn", "property": "infrared spectrum", "method": {"name": "r²SCAN, from the harmonic vibrations at Γ and the Born charges", "program": "dft", "known_error": "In our tests of r²SCAN on 200 measured infrared and Raman lines of 41 crystals, half of the frequencies were within 1.6% and nine in ten within 7%, soft ones worst, but no intensity was compared with a measurement."}, "notes": ["By symmetry, the optical modes are 7Ag + 8B1g + 7B2g + 8B3g, seen in Raman spectra alone; 7B1u + 6B2u + 7B3u, seen in infrared spectra alone; and 7Au, seen in neither.", "Only a few kinds of bond are examined in naming a mode's motion, so it may also stretch others.", "The lines are at their harmonic, transverse frequencies. Stability away from Γ wasn't calculated. Intensities are areas, averaged over directions and for a mole of the formula as it's written. A relative one has the largest as 100, and is null where symmetry forbids the line. Brackets give the direction of the field that is absorbed. Only the main shares of the kinetic energy are given.", "The remaining notes are on the crystal's structure and ground state.", "The gap in r²SCAN is typically 20 to 30% too narrow, by our tests."], "caution": "Some of these results are doubtful; see the notes after them.", "values": {"infrared_active_lines": 20, "strongest_line_cm-1": 542, "its_intensity_km_per_mol": 784, "total_intensity_km_per_mol": 4193, "highest_polar_longitudinal_frequency_cm-1": 901, "lines": [{"frequency_cm-1": 214, "symmetry": "B3u (∥ a)", "relative_intensity": 3, "raman_active": false, "kinetic_energy": "Al 50%, O 50%"}, {"frequency_cm-1": 255, "symmetry": "B1u (∥ c)", "relative_intensity": 1, "raman_active": false, "kinetic_energy": "Al 70%, O 30%"}, {"frequency_cm-1": 274, "symmetry": "Au", "relative_intensity": null, "raman_active": false, "kinetic_energy": "Al 63%, O 37%"}, {"frequency_cm-1": 292, "symmetry": "B1g", "relative_intensity": null, "raman_active": true, "kinetic_energy": "Al 90%"}, {"frequency_cm-1": 305, "symmetry": "B3g", "relative_intensity": null, "raman_active": true, "kinetic_energy": "Al 89%"}, {"frequency_cm-1": 313, "symmetry": "Au", "relative_intensity": null, "raman_active": false, "kinetic_energy": "Al 93%"}, {"frequency_cm-1": 343, "symmetry": "Ag", "relative_intensity": null, "raman_active": true, "kinetic_energy": "O 59%, Al 41%"}, {"frequency_cm-1": 345, "symmetry": "B3g", "relative_intensity": null, "raman_active": true, "kinetic_energy": "Al 56%, O 44%"}, {"frequency_cm-1": 346, "symmetry": "B1g", "relative_intensity": null, "raman_active": true, "kinetic_energy": "O 51%, Al 49%"}, {"frequency_cm-1": 360, "symmetry": "B3u (∥ a)", "relative_intensity": 65, "raman_active": false, "kinetic_energy": "Al 55%, O 45%", "motion": "stretches Al–O"}, {"frequency_cm-1": 364, "symmetry": "B2g", "relative_intensity": null, "raman_active": true, "kinetic_energy": "O 88%"}, {"frequency_cm-1": 367, "symmetry": "B2u (∥ b)", "relative_intensity": 14, "raman_active": false, "kinetic_energy": "Al 74%, O 26%"}, {"frequency_cm-1": 367, "symmetry": "Ag", "relative_intensity": null, "raman_active": true, "kinetic_energy": "Al 70%, O 30%"}, {"frequency_cm-1": 371, "symmetry": "B1u (∥ c)", "relative_intensity": 2, "raman_active": false, "kinetic_energy": "O 63%, Al 37%"}, {"frequency_cm-1": 385, "symmetry": "B2g", "relative_intensity": null, "raman_active": true, "kinetic_energy": "Al 72%, O 28%"}, {"frequency_cm-1": 399, "symmetry": "B3g", "relative_intensity": null, "raman_active": true, "kinetic_energy": "O 71%, Al 29%"}, {"frequency_cm-1": 406, "symmetry": "B3u (∥ a)", "relative_intensity": 2, "raman_active": false, "kinetic_energy": "Al 75%, O 25%"}, {"frequency_cm-1": 408, "symmetry": "B1u (∥ c)", "relative_intensity": 91, "raman_active": false, "kinetic_energy": "O 73%, Al 27%"}, {"frequency_cm-1": 420, "symmetry": "B3u (∥ a)", "relative_intensity": 69, "raman_active": false, "kinetic_energy": "O 78%, Al 22%", "motion": "stretches Al–O"}, {"frequency_cm-1": 420, "symmetry": "Ag", "relative_intensity": null, "raman_active": true, "kinetic_energy": "Al 66%, O 34%"}, {"frequency_cm-1": 427, "symmetry": "B3g", "relative_intensity": null, "raman_active": true, "kinetic_energy": "Al 91%"}, {"frequency_cm-1": 434, "symmetry": "B2g", "relative_intensity": null, "raman_active": true, "kinetic_energy": "Al 89%"}, {"frequency_cm-1": 443, "symmetry": "B1u (∥ c)", "relative_intensity": 0, "raman_active": false, "kinetic_energy": "O 59%, Al 41%"}, {"frequency_cm-1": 444, "symmetry": "B1g", "relative_intensity": null, "raman_active": true, "kinetic_energy": "Al 90%"}, {"frequency_cm-1": 453, "symmetry": "Ag", "relative_intensity": null, "raman_active": true, "kinetic_energy": "O 67%, Al 33%"}, {"frequency_cm-1": 460, "symmetry": "B1g", "relative_intensity": null, "raman_active": true, "kinetic_energy": "O 58%, Al 42%"}, {"frequency_cm-1": 462, "symmetry": "Au", "relative_intensity": null, "raman_active": false, "kinetic_energy": "O 87%"}, {"frequency_cm-1": 467, "symmetry": "B2u (∥ b)", "relative_intensity": 52, "raman_active": false, "kinetic_energy": "Al 51%, O 49%"}, {"frequency_cm-1": 505, "symmetry": "Au", "relative_intensity": null, "raman_active": false, "kinetic_energy": "Al 93%"}, {"frequency_cm-1": 520, "symmetry": "B3g", "relative_intensity": null, "raman_active": true, "kinetic_energy": "O 80%, Al 20%"}, {"frequency_cm-1": 527, "symmetry": "B2g", "relative_intensity": null, "raman_active": true, "kinetic_energy": "O 95%"}, {"frequency_cm-1": 530, "symmetry": "B1g", "relative_intensity": null, "raman_active": true, "kinetic_energy": "O 91%"}, {"frequency_cm-1": 531, "symmetry": "B3u (∥ a)", "relative_intensity": 38, "raman_active": false, "kinetic_energy": "O 72%, Al 28%"}, {"frequency_cm-1": 533, "symmetry": "B1g", "relative_intensity": null, "raman_active": true, "kinetic_energy": "O 85%, Al 15%"}, {"frequency_cm-1": 534, "symmetry": "B3g", "relative_intensity": null, "raman_active": true, "kinetic_energy": "O 93%", "motion": "stretches Al–O"}, {"frequency_cm-1": 542, "symmetry": "B2u (∥ b)", "relative_intensity": 100, "raman_active": false, "kinetic_energy": "O 52%, Al 48%", "motion": "stretches Al–O"}, {"frequency_cm-1": 543, "symmetry": "B1u (∥ c)", "relative_intensity": 36, "raman_active": false, "kinetic_energy": "O 76%, Al 24%", "motion": "stretches Al–O"}, {"frequency_cm-1": 553, "symmetry": "Ag", "relative_intensity": null, "raman_active": true, "kinetic_energy": "Al 82%, O 18%"}, {"frequency_cm-1": 555, "symmetry": "B1u (∥ c)", "relative_intensity": 41, "raman_active": false, "kinetic_energy": "O 83%, Al 17%", "motion": "stretches Al–O"}, {"frequency_cm-1": 560, "symmetry": "Au", "relative_intensity": null, "raman_active": false, "kinetic_energy": "O 69%, Al 31%", "motion": "stretches Al–O"}, {"frequency_cm-1": 585, "symmetry": "B2u (∥ b)", "relative_intensity": 2, "raman_active": false, "kinetic_energy": "O 78%, Al 22%"}, {"frequency_cm-1": 608, "symmetry": "B3u (∥ a)", "relative_intensity": 0, "raman_active": false, "kinetic_energy": "O 90%", "motion": "stretches Al–O"}, {"frequency_cm-1": 615, "symmetry": "Au", "relative_intensity": null, "raman_active": false, "kinetic_energy": "O 95%"}, {"frequency_cm-1": 626, "symmetry": "B2g", "relative_intensity": null, "raman_active": true, "kinetic_energy": "Al 70%, O 30%", "motion": "stretches Al–O"}, {"frequency_cm-1": 646, "symmetry": "Ag", "relative_intensity": null, "raman_active": true, "kinetic_energy": "O 93%", "motion": "stretches Al–O"}, {"frequency_cm-1": 661, "symmetry": "B2u (∥ b)", "relative_intensity": 10, "raman_active": false, "kinetic_energy": "O 85%"}, {"frequency_cm-1": 665, "symmetry": "Ag", "relative_intensity": null, "raman_active": true, "kinetic_energy": "O 99%", "motion": "stretches Al–O"}, {"frequency_cm-1": 670, "symmetry": "B1g", "relative_intensity": null, "raman_active": true, "kinetic_energy": "O 97%", "motion": "stretches Al–O"}, {"frequency_cm-1": 670, "symmetry": "B3g", "relative_intensity": null, "raman_active": true, "kinetic_energy": "O 97%"}, {"frequency_cm-1": 693, "symmetry": "B3u (∥ a)", "relative_intensity": 2, "raman_active": false, "kinetic_energy": "O 94%"}, {"frequency_cm-1": 722, "symmetry": "B2g", "relative_intensity": null, "raman_active": true, "kinetic_energy": "O 72%, Al 28%"}, {"frequency_cm-1": 731, "symmetry": "Au", "relative_intensity": null, "raman_active": false, "kinetic_energy": "O 96%"}, {"frequency_cm-1": 739, "symmetry": "B2u (∥ b)", "relative_intensity": 0, "raman_active": false, "kinetic_energy": "O 62%, Al 38%"}, {"frequency_cm-1": 766, "symmetry": "B2g", "relative_intensity": null, "raman_active": true, "kinetic_energy": "O 76%, Al 24%", "motion": "stretches Al–O"}, {"frequency_cm-1": 779, "symmetry": "B1u (∥ c)", "relative_intensity": 7, "raman_active": false, "kinetic_energy": "O 69%, Al 31%", "motion": "stretches Al–O"}, {"frequency_cm-1": 809, "symmetry": "B3g", "relative_intensity": null, "raman_active": true, "kinetic_energy": "O 96%", "motion": "stretches Al–O"}, {"frequency_cm-1": 814, "symmetry": "B1g", "relative_intensity": null, "raman_active": true, "kinetic_energy": "O 97%", "motion": "stretches Al–O"}]}, "structure": {"cell": {"a": 7.018, "b": 4.798, "c": 4.939}, "sites": [["Al", "8d", 0.1093, 0.2479, 0.031], ["O", "4c", 0, 0.9501, 0.25], ["O", "8d", 0.1541, 0.393, 0.3981]], "relaxed_in": "r²SCAN", "starting_structure": "a calculated one from the Materials Project"}, "ground_state": {"method": "r²SCAN", "program": "dft", "energy_above_hull_meV_per_atom": 101, "magnetic_order": "none"}, "notes_on_the_results": {"notes": ["The second strongest line, at 408 cm⁻¹, is 91% as strong as the strongest, so a small error could make them change places.", "The Born charges, as means over directions and each element's atoms, are 3.01 for Al and −2.01 for O.", "The remaining notes are on the crystal's structure and ground state.", "The crystal lies 101 meV per atom above another structure of this formula, a measured one (COD 2300448) in space group R-3c."]}, "run_times": {"this_property": ["r²SCAN DFPT Γ-point phonons, permittivity and Born charges with their ground state (20 atoms, 72 k-points, further k-points of its own for the field's response): 20 s on 16 vCPUs (AMD EPYC)."]}}